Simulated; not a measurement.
{"formula": "K3ThPa2O9", "space_group": "P-3m1", "property": "relaxed structure and formation energy", "method": {"name": "r²SCAN", "program": "dft", "known_error": "On compounds of Pa to Cm in our tests, with or without rVV10, it missed over 50 measured formation enthalpies by 0.07 to 0.08 eV per atom and 147 volumes by 2.2% on average. Its competing phases and elements may have used any of our builds. Put on one zero, their energies agreed within 0.13 meV per atom in nine of ten, but about one magnetic run in fifty ended in another state."}, "notes": ["A learned potential took the relaxation's first steps, and DFT finished it. No distortion of lower symmetry was looked for, except any that an order of spins or orbitals brings, so the crystal may be unstable against one.", "The values with spin–orbit coupling rest on a further run, with no atom moved. All the others leave it out. With Pa to Cm we haven't tested the coupling's effect on the formation energy against measurement, and it can differ much between functionals and between programs.", "The hull is built from a list of measured and predicted phases of these elements, in the same method. Most of those were relaxed by a learned potential and then loosely by DFT, which in a few left the potential's cell as it was.", "In our tests the cohesive energies of Th to Cm missed by up to 1 eV per atom.", "The states at the Fermi level are averaged over about 0.1 eV.", "A label such as K1 counts that element's sites, in the structure's order.", "The formation energy is relative to bcc K, fcc Th, tetragonal Pa and O₂ molecules.", "Our list of phases has no other structure of this formula, so none was compared.", "Few compounds of Pa have been made, so a missing competing phase is likelier than usual.", "Thorium and protactinium have no stable isotopes, so this crystal is radioactive."], "caution": "Some of these results are doubtful; see the notes after them.", "values": {"formation_energy_eV_per_atom": -3.165, "energy_above_hull_meV_per_atom": 86, "cohesive_energy_eV_per_atom": 6.29, "band_gap_eV": 0.0, "states_at_fermi_level_per_eV_per_atom": 0.47, "unenhanced_sommerfeld_coefficient_mJ_per_K2_per_mol_of_atoms": 1.11, "density_g_per_cm3": 6.2, "volume_Å3_per_atom": 17.05, "magnetic_order": "none", "formation_energy_with_spin_orbit_eV_per_atom": -3.207, "band_gap_with_spin_orbit_eV": 0.0, "states_at_fermi_level_with_spin_orbit_per_eV_per_atom": 0.22, "dimensions_of_bonding": 3, "is_polar": false, "nearest_neighbours_Å": {"Pa–O": 2.13, "Th–O": 2.28, "K–O": 3.09}, "neighbours": {"K1": "12 O (6 at 3.09 and 6 at 3.11 Å) [KO₁₂ cuboctahedron]", "K2": "12 O (9 at 3.11 and 3 at 3.14 Å) [KO₁₂ cuboctahedron]", "Th": "6 O at 2.28 Å [ThO₆ octahedron]", "Pa": "6 O (3 at 2.13 and 3 at 2.19 Å) [PaO₆ octahedron]", "O1": "2 Pa at 2.19 Å (180° apart) and 4 K at 3.11 Å", "O2": "1 Pa at 2.13 Å, 1 Th at 2.28 Å and 4 K (1 at 3.09, 2 at 3.11 and 1 at 3.14 Å)"}, "shortest_distances_of_other_pairs_Å": {"K–Pa": 3.79, "K–Th": 3.81}, "lowest_mixture_of_other_formulas": [{"formula": "KPaO3", "space_group": "Pm-3m", "share_of_atoms": 0.556, "formation_energy_eV_per_atom": -3.368, "structure_is_from": "the Materials Project"}, {"formula": "ThO2", "space_group": "Fm-3m", "share_of_atoms": 0.2, "formation_energy_eV_per_atom": -4.194, "structure_is_from": "the Materials Project"}, {"formula": "K3PaO4", "space_group": "P2/c", "share_of_atoms": 0.178, "formation_energy_eV_per_atom": -2.691, "structure_is_by_analogy": true}, {"formula": "KO2", "space_group": "P2_1/c", "share_of_atoms": 0.067, "formation_energy_eV_per_atom": -0.941, "structure_is_from": "the Materials Project"}], "energy_above_that_mixture_meV_per_atom": 86}, "structure": {"cell": {"a": 6.223, "c": 7.627}, "sites": [["K", "1a", 0, 0, 0], ["K", "2d", "1/3", "2/3", 0.3321], ["Th", "1b", 0, 0, 0.5], ["Pa", "2d", "1/3", "2/3", 0.8358], ["O", "3e", 0.5, 0, 0], ["O", "6i", 0.1717, 0.8283, 0.6749]], "relaxed_in": "r²SCAN", "before_relaxation": {"source": "a calculated one from the Alexandria database", "space_group": "P-3m1", "cell": {"a": 6.259, "c": 7.67}, "sites": [["K", "1a", 0, 0, 0], ["K", "2d", "1/3", "2/3", 0.3329], ["Th", "1b", 0, 0, 0.5], ["Pa", "2d", "1/3", "2/3", 0.8357], ["O", "3e", 0.5, 0, 0], ["O", "6i", 0.1717, 0.8283, 0.6745]]}}, "notes_on_the_results": {"notes": ["Through its 6 O, Th shares corners with 6 Pa. Through its 6 O, Pa shares corners with 3 Th and 3 Pa (Pa–O–Pa 180°). That count leaves out K.", "No moments survive from a start with parallel spins. The first, coarse run had moments, which died in the relaxation.", "Its Fermi level lies about 0.3 eV below a gap of about 3.5 eV, with 1 hole between them for every 15 atoms.", "By the formula's charges, its anions' p bands have holes, which r²SCAN tends to spread too far. A real crystal would probably trap those, on single anions or between two, and so have a gap."]}, "run_times": {"relaxation_and_ground_state": ["The learned potential PET-MAD, first guess at the structure, which DFT may not use (15 atoms): 11 s on 4 vCPUs (AMD EPYC).", "r²SCAN single point, 3 runs (15 atoms): from 10 s (100 k-points, light settings) to 16 s (100 k-points, spin-polarised, light settings) on 4 vCPUs (Intel Xeon), summing to 40 s.", "r²SCAN single point (15 atoms, 448 k-points): 29 s on 16 vCPUs (Intel Xeon).", "r²SCAN relaxation, 2 runs (15 atoms, 144 k-points, spin-polarised, 5 steps): 15 to 23 s each on 16 vCPUs.", "r²SCAN single point with band energies (15 atoms, 240 k-points, bands at 117 k-points): 17 s on 16 vCPUs (AMD EPYC).", "r²SCAN single point with density of states (15 atoms, 100 k-points, 800-point k-mesh for the density of states): 25 s on 16 vCPUs (Intel Xeon).", "r²SCAN+SOC single point with density of states (15 atoms, 100 k-points, 800-point k-mesh for the density of states): 39 s on 16 vCPUs (Intel Xeon).", "Together these used 43 vCPU-minutes."]}}